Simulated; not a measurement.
{"formula": "Hf3ZrGa2", "space_group": "Fmm2", "property": "surface energy and work function", "of": {"face": "(0 0 1)", "terminations": ["Hf, with 2 Ga at 0.91 Å beneath it as cut", "2 Hf, with Zr at 1.45 Å beneath it as cut"]}, "method": {"name": "r²SCAN on a slab", "program": "dft", "known_error": "In our r²SCAN tests, work functions were 0.2 eV too low on average and up to 0.7 (37 faces of 16 crystals), and five elements' mean surface energies within 21% of measurement; compounds' are untested."}, "notes": ["The surface stress is rough: in our test on one face of a metal, it went from 0.8 to 1.9 N/m with the mesh and the thickness.", "The cut breaks 23.8 Hf–Hf (3.36 to 3.57 Å), 15.9 Hf–Ga (2.85 Å) and 11.9 Hf–Zr (2.89 to 3.57 Å) bonds per nm², for the two new faces together.", "The slab's two sides differ, so its energy and stress are their means, and any pair of numbers is in the order of the terminations.", "The slab is bare and stoichiometric. A learned potential (PET-OMat) chose its cut and starting positions, from which r²SCAN relaxed it, with its middle held. A reconstruction may have been missed, and no other thickness was tried.", "The values leave out spin–orbit coupling."], "values": {"mean_surface_energy_J_per_m2": 2.18, "work_function_eV": [3.5, 3.57], "mean_tensile_surface_stress_averaged_over_directions_N_per_m": 1.0, "outer_atoms_move_out_from_slab_middle_A": [{"Hf": -0.4}, {"Hf": -0.13}]}, "structure": {"cell": {"a": 5.315, "b": 9.48, "c": 9.417}, "sites": [["Hf", "4a", 0, 0, 0], ["Hf", "8c", 0, 0.155, 0.3474], ["Zr", "4a", 0, 0, 0.693], ["Ga", "8b", 0.25, 0.25, 0.0971]], "relaxed_in": "r²SCAN", "starting_structure": "a calculated one from the Open Quantum Materials Database", "slab": {"atoms": 18, "thickness_A": 14.1, "surface_cell": {"a": 5.31, "b": 5.43, "gamma": 119.3}}}, "ground_state": {"method": "r²SCAN", "program": "dft", "energy_above_hull_meV_per_atom": 4, "magnetic_order": "none"}, "notes_on_the_results": {"notes": ["Another cut of this face gives 2.16 J/m², as the mean of its two sides."]}, "run_times": {"this_property": ["The learned potential PET-OMat, first guess at the structure, which DFT may not use (6 atoms): 8 s on 4 vCPUs (Intel Xeon).", "The learned potential PET-OMat, screening and relaxations of candidate slabs, 3 runs (at most 112 atoms): from 24 s (1 face) to 1.9 min (12 faces) on 16 vCPUs, summing to 2.9 min.", "r²SCAN relaxation in a fixed cell, 5 runs (49 k-points, cell with vacuum): from 36 s (18 atoms, 5 steps) to 2.7 min (24 atoms, 6 steps) on 16 vCPUs (Intel Xeon), summing to 7.1 min.", "r²SCAN single point, 7 runs: from 25 s (6 atoms, 1,694 k-points) to 2.3 min (24 atoms, 100 k-points, cell with vacuum) on 16 vCPUs (Intel Xeon), summing to 7.9 min.", "r²SCAN single point (6 atoms, 1,600 k-points): 4.1 min on 4 vCPUs (Intel Xeon).", "Together these used 5.1 vCPU-hours.", "These runs were for 5 cuts of its faces together."]}}